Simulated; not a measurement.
{"property": "capture of carriers at a defect's level", "host": "wurtzite GaN", "formula": "GaN", "space_group": "P6_3mc", "defect": "a vacancy of Ga next to a vacancy of N", "symbol": "v_Ga–v_N", "level": "(0/-1)", "series": ["Capture at the levels of v_Ga–v_N in wurtzite GaN", "Capture at the (0/-1) level of v_Ga in wurtzite GaN, alone and with a neighbouring defect", "Capture at the (0/-1) level of v_N in wurtzite GaN, alone and with a neighbouring defect"], "method": "Every value is calculated by DFT, and not measured, in our plane-wave PAW DFT code. Each is under its method's name: the screened hybrid HSE06; DD-r²SCAN, which is r²SCAN with a share of 1/ε∞ = 0.184 of unscreened exact exchange; the middle-range hybrid HISS; or plain r²SCAN, whose gap is too narrow. The cell has 156 sites, on r²SCAN's lattice, with one mean-value k-point and smooth cutoffs centred on 480 eV (HSE06 and HISS) and 510 eV (DD-r²SCAN and r²SCAN). Each charge's start came from a search of many sites, shapes and spins in r²SCAN and HSE06, on an earlier build. HSE06 relaxed those starts. To find two states that a downhill path joins, one charge's structure is then given the other charge and relaxed. Each method relaxed both states at those spins, and followed each along the line through the minima, with closed shells kept unpolarised. Lower electronic states were searched for at both minima's structures, and not at the other points. The points take a looser SCF tolerance than the default, which moved a test's energy by under 0.2 meV. Where the carrier leaves its orbital on the defect, the difference of the two curves is extended as a straight line. Levels have Kumagai and Oba's correction (Phys. Rev. B 89, 195205), and count from that method's own band edges. The ions beyond the cell are added, as a second vibration that a point charge displaces, to the relaxation energies, Huang–Rhys factors, light, barriers and cross-sections. Cross-sections follow Alkauskas, Yan and Van de Walle (Phys. Rev. B 90, 075202), on each method's anharmonic curves. All take HSE06's electron–phonon coupling with the bands within 26 meV of the edge, uncorrected for the cell's charge, and a point charge's Sommerfeld factor at HSE06's harmonic mean mass. That analysis is by our own code. There is no spin–orbit coupling, dispersion term, vibrational entropy or narrowing of the gap by vibrations.", "lab_check": {"result": "This kind missed most of the marks that were set before it was compared with measurements. Only its levels passed. The figures are HSE06's, mostly for Si, Ge and GaN, and no gate oxide or silicon nitride was checked.", "levels": "Passed in HSE06 and DD-r²SCAN, and missed in the other two. 55 of 57 were found, and missed by 0.13 eV on average (10% of the gap), and by up to 0.67. DD-r²SCAN's missed by 0.13, HISS's by 0.18 and r²SCAN's by 0.28. Differences within a host missed by 0.14 eV, which is 90% of their mean size, though those over 0.2 eV had the right sign in 93% of pairs. The only three in oxides (Ga₂O₃ and ZnO) were all about 0.4 eV too shallow (34 to 71% of their depth). HSE06's gaps of GaN and AlN are 8% too narrow, and the other hybrids' 5 to 16% too wide. Oxides' gaps may be further off.", "relaxation_energies": "Missed. 20 were too large by 0.17 eV on average (53% of the measured mean), as an offset and not a factor, and the other hybrids' were larger still. In GaN about 0.07 eV of that comes from how the measured ones are defined. Changes within a host were good to 28%, and those over 0.1 eV had the right sign in 96% of pairs. Ten phonon energies were 37% too low, largely as they leave out the ions beyond the cell.", "light": "Missed. All 16 energies were too low, by 0.45 eV on average (17%; DD-r²SCAN's missed by 12% and HISS's by 11%) and by up to 1.3 in ZnO, though changes over 0.2 eV within a host all had the right sign. Ten widths in GaN were within 11% on average, but their order was unreliable.", "cross_sections": "Missed badly. 30 of 44 got a value. The 16 that release under three times their relaxation energy were off by a median factor of 10, and by up to 10⁵. The other 14 were off by a median factor of about 6,000, and by up to 10¹⁰ or more, nearly all too low, as were all 7 at attractive centres.", "barriers": "Missed. The cross-sections' own had a value for only 11, which missed by 0.02 eV on average, or as much as their size. Of the 16 classical barriers on the curves, 8 were under 0.1 eV, and the rest were 0.12 to 2.3 eV. So a high barrier or a small cross-section here doesn't show that the real capture is slow."}, "known_error": "A random sample, of 69 levels of 25 defects, was repeated in HSE06 in a cell about twice as large, at one k-point. In gaps over 2 eV the levels moved by 0.3% of the gap on average, the relaxation energies by 1.5% of their mean and the barriers by 5% of theirs. In narrower gaps those were 1.3%, 7% and 27%, the last mostly in a few cases. Cross-sections typically moved under twofold, but at worst by over 10⁵ (in Ge). By the later, fuller set of those repeats, about one in nine distances between the minima, and one in seven Huang–Rhys factors, moved by 10% or more. Searching 26 crossings in all coordinates changed their barriers by about 20% of their mean, and lowered 5 by over 0.1 eV. In a small cell, VASP's HSE06 repeated 172 sums of the two relaxation energies to 0.3% of their mean in the wider gaps, and to 0.5% in the narrower. In one more it ended in another electronic state, and was 55% higher. A barrier that rests on an extended curve is rough. Searching 61 defects again, with three times the random moves, found a lower state at 7 of their 183 stable charges (4%).", "definitions": "Q is the mass-weighted distance along the straight line from the higher charge's minimum (x = 0) to the lower's (x = 1). A charge's relaxation energy is its energy at the other's structure above its own minimum. Its phonon energy is from the cell's curvature along Q about that minimum, and its Huang–Rhys factor counts the phonons in its relaxation. A barrier on the curves is the least classical energy at which the two states meet, with the carrier at its band's edge. Tunnelling or a crossing off the line can make a real activation energy far lower, and a repulsive centre's field adds to it. Marcus's is (released − λ)²/4λ, for the mean relaxation energy λ, where the two are within twofold. A capture is inverted if it releases more than the final charge's relaxation energy. Light's energies are vertical ones, between the level and that band's edge. They're given where they lie in the gap and both charges keep the carrier on the defect, and don't show that it glows. A width is at half height, for a Gaussian. It takes one vibration along the line for all those in the cell, and so is narrower than they would give wherever soft and stiff ones both take part. A cross-section is for direct capture by many phonons alone, into one final structure, and is the coefficient over √(3kT/m), with the density-of-states mass. It leaves out capture through excited or hydrogen-like states, other vibrations, Auger capture and light, so a real one can be far larger. The carrier is taken to be in its band, though many oxides trap holes by themselves. A host's atom between the sites, with an empty site beside it, has sometimes just swung aside by about 1 Å, with its bonds whole. A small v is a vacancy.", "notes_with_values_in_HSE06_unless_they_name_another_method": ["Some of these results are doubtful; see the notes after them."], "band_gap_eV": {"HSE06": 3.21, "DD-r²SCAN": 3.69, "HISS": 4.06, "r²SCAN": 2.36}, "level_above_valence_band_eV": {"HSE06": 1.54, "DD-r²SCAN": 1.71, "HISS": 2.04, "r²SCAN": 0.82}, "distance_between_the_minima_u½Å": {"HSE06": 8.18, "DD-r²SCAN": 8.15, "HISS": 8.19, "r²SCAN": 7.91}, "longest_move_of_an_atom_Å": {"HSE06": 0.56, "DD-r²SCAN": 0.56, "HISS": 0.56, "r²SCAN": 0.54}, "part_of_each_relaxation_energy_from_ions_beyond_the_cell_eV": 0.14, "states": [{"charge": 0, "net_spin_μB": 0, "structure_in_HSE06": "A 4-fold site of N is empty. A 4-fold site of Ga is empty. The two empty sites are 1.95 Å apart.", "relaxation_energy_eV": {"HSE06": 1.79, "DD-r²SCAN": 1.88, "HISS": 2.62, "r²SCAN": 0.91}, "phonon_energy_meV": {"r²SCAN": 19}, "Huang_Rhys_factor": {"r²SCAN": 42.0}}, {"charge": -1, "net_spin_μB": 1, "structure_in_HSE06": "A 4-fold site of N is empty. A 4-fold site of Ga is empty. The two empty sites are 1.95 Å apart.", "relaxation_energy_eV": {"HSE06": 1.33, "DD-r²SCAN": 1.37, "HISS": 1.36, "r²SCAN": 1.33}, "phonon_energy_meV": {"r²SCAN": 25}, "Huang_Rhys_factor": {"r²SCAN": 50.0}}], "electron_capture": {"reaction": "v_Ga–v_N(0) + e⁻ → v_Ga–v_N(-1)", "centre": "neutral", "energy_released_eV": {"HSE06": 1.67, "DD-r²SCAN": 1.98, "HISS": 2.02, "r²SCAN": 1.55}, "barrier_rests_on_an_extended_curve_in": "r²SCAN", "barrier_on_the_curves_eV": {"r²SCAN": 0.05}, "Marcus's_barrier_eV": {"HSE06": 0.0, "DD-r²SCAN": 0.02, "HISS": 0.0, "r²SCAN": 0.04}, "emitted_light_eV": {"HSE06": 0.34, "DD-r²SCAN": 0.62, "HISS": 0.66, "r²SCAN": 0.22}}, "hole_capture": {"reaction": "v_Ga–v_N(-1) + h⁺ → v_Ga–v_N(0)", "centre": "attractive", "energy_released_eV": {"HSE06": 1.54, "DD-r²SCAN": 1.71, "HISS": 2.04, "r²SCAN": 0.82}, "barrier_on_the_curves_eV": {"r²SCAN": 0.02}, "Marcus's_barrier_eV": {"HSE06": 0.0, "DD-r²SCAN": 0.0, "HISS": 0.0, "r²SCAN": 0.02}, "absorbed_light_that_frees_the_carrier_eV": {"HSE06": 2.88, "DD-r²SCAN": 3.08, "HISS": 3.4, "r²SCAN": 2.15}}, "agreement_between_methods": {"the_level_lies": {"in the gap's lower half": "HSE06, DD-r²SCAN and r²SCAN", "in the gap's upper half": "HISS"}, "the_electron's_capture_is": {"inverted": "HSE06, DD-r²SCAN, HISS and r²SCAN"}, "the_hole's_capture_is": {"not inverted": "HSE06, DD-r²SCAN, HISS and r²SCAN"}}, "atoms_in_HSE06": {"orbital_that_takes_the_carrier": "By Löwdin's projections at x = 0.2 and one k-point, which can make like atoms differ, it has 21% on Ga1 (mostly p), 21% on Ga2 (mostly p) and 16% on Ga3 (mostly p), and 6% on the half of the atoms that is furthest from the defect.", "bonds_and_near_distances_that_change_most_Å_from_0_to_-1": ["Ga3–Ga2 3.891 → 2.995", "Ga1–Ga3 3.889 → 3.000", "Ga1–Ga2 3.850 → 2.982", "N7–Ga2 1.857 → 1.965", "Ga3–N9 1.854 → 1.954", "Ga2–N6 1.865 → 1.964", "Ga1–N5 1.865 → 1.961", "Ga1–N8 1.858 → 1.953", "N4–Ga1 1.877 → 1.962"], "shortest_distances_between_a_vacancy's_neighbours_Å": ["N–N 3.43 → 3.39 (3.18 in the perfect crystal)", "Ga–Ga 3.85 → 2.98 (3.18 in the perfect crystal)", "Ga–Ga 3.89 → 3.00 (3.18 in the perfect crystal)", "Ga–Ga 3.89 → 3.00 (3.18 in the perfect crystal)", "N–N 3.42 → 3.48 (3.18 in the perfect crystal)", "N–N 3.44 → 3.50 (3.18 in the perfect crystal)"], "columns": "atom | place at x = 0, in Å from the defect's middle | move to x = 1, in Å | moments at x = 0 and 1, in μB | Bader charges likewise", "nearest_atoms": ["N1 | 1.72 1.88 -0.37 | 0.09 0.09 -0.04 | 0.00 0.74 | -1.66 -1.22", "N2 | -1.72 1.89 -0.37 | 0.04 0.01 0.01 | 0.00 0.02 | -1.66 -1.66", "N3 | 0.00 0.90 2.42 | 0.02 0.02 -0.03 | 0.00 0.03 | -1.66 -1.66", "Ga1 | -1.92 -1.99 0.46 | 0.42 0.17 -0.18 | 0.00 0.00 | 1.59 1.29", "Ga2 | 1.93 -1.99 0.46 | -0.45 0.16 -0.19 | 0.00 0.00 | 1.59 1.26", "Ga3 | 0.00 -0.88 -2.73 | 0.00 -0.08 0.55 | 0.00 0.00 | 1.60 1.29", "N4 | -1.58 -3.66 -0.32 | 0.00 -0.02 0.00 | 0.00 0.00 | -1.67 -1.69", "N5 | -1.60 -1.85 2.29 | 0.04 0.02 -0.06 | 0.00 0.00 | -1.67 -1.67", "N6 | 1.60 -1.85 2.29 | -0.03 0.01 -0.06 | 0.00 0.00 | -1.67 -1.67", "N7 | 3.22 -0.91 -0.33 | -0.09 -0.02 0.01 | 0.00 0.00 | -1.67 -1.68", "N8 | -3.22 -0.91 -0.33 | 0.09 -0.01 0.01 | 0.00 0.00 | -1.67 -1.68", "N9 | 0.00 0.97 -2.95 | -0.01 -0.09 0.08 | 0.00 0.01 | -1.66 -1.66"]}, "host_crystal": {"primitive_cell_Å": ["3.1839 0.0000 0.0000", "-1.5920 2.7574 0.0000", "0.0000 0.0000 5.1846"], "supercell_matrix": [[3, -1, 1], [-2, -3, 2], [1, -2, -2]], "nearest_image_Å": 12.6, "means_over_directions_in_r²SCAN": {"optical_permittivity": 5.43, "static_permittivity": 9.95, "mean_longitudinal_optical_phonon_meV": 91}, "masses_of_one_band_and_valley_in_HSE06": {"electron": {"density_of_states": 0.2, "harmonic_mean": 0.2}, "hole": {"density_of_states": 1.4, "harmonic_mean": 0.51}}}, "notes_on_the_results": {"notes_with_values_in_HSE06_unless_they_name_another_method": ["At the other charge's structure v_Ga–v_N(0) has a lower electronic state than the one whose values are given: by 1.14 eV in HSE06 (net spin 2 μB), 1.30 eV in DD-r²SCAN (net spin 2 μB), 1.74 eV in HISS (net spin 2 μB) and 0.67 eV in r²SCAN (net spin 2 μB).", "When the lowest v_Ga–v_N(0) was given an electron, it relaxed to a state 0.25 eV above the lowest v_Ga–v_N(-1).", "In HSE06, DD-r²SCAN and HISS the two states didn't keep one localised orbital and their own minima along the line, so there are no curves.", "In r²SCAN the carrier changes its orbital on the defect between the minima. The curves keep to one orbital, so barriers beyond that change are less sure."]}, "run_times": ["HSE06 relaxation and search for lower electronic states in our DFT code, 4 runs (154 atoms): 21 to 30 s each on one H200.", "HSE06 in our DFT code: both charges' relaxations, the points of both curves, and the searches for lower electronic states (154 atoms): 180 s on one H200.", "HSE06 relaxation of the perfect supercell, and band edges in the primitive cell, in our DFT code (156 atoms): 19 s on one H200.", "HSE06 electron–phonon couplings with the band edges in our DFT code (154 atoms): 49 s on one H200.", "DD-r²SCAN in our DFT code: both charges' relaxations, the points of both curves, and the searches for lower electronic states (154 atoms): 281 s on one H200.", "DD-r²SCAN relaxation of the perfect supercell, and band edges in the primitive cell, in our DFT code (156 atoms): 17 s on one H200.", "HISS in our DFT code: both charges' relaxations, the points of both curves, and the searches for lower electronic states (154 atoms): 279 s on one H200.", "HISS relaxation of the perfect supercell, and band edges in the primitive cell, in our DFT code (156 atoms): 28 s on one H200.", "r²SCAN in our DFT code: both charges' relaxations, the points of both curves, and the searches for lower electronic states (154 atoms): 517 s on 32 vCPUs (AMD EPYC).", "r²SCAN relaxation of the perfect supercell, and band edges in the primitive cell, in our DFT code (156 atoms): 12 s on one H200."]}